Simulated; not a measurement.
{"formula": "Ba2PdUS5", "space_group": "Cmc2_1", "property": "plasma frequency and Fermi velocity", "method": {"name": "r²SCAN+rVV10", "program": "The DFT code and BoltzTraP2 26.3.1", "known_error": "In our tests on 28 metals, its plasma frequencies missed the measured ones by 13% in the median and were mostly too high, most of all in the magnets Fe and FeSn, at 1.7 and 2.6 times the measured."}, "notes": ["BoltzTraP2 interpolated the bands from 605 irreducible k-points. The sums over the Fermi surface are at 300 K, without spin–orbit coupling. The plasma frequency is Drude's, unscreened. All electrons are taken to have one mean free path λ, which isn't calculated. Correlations that make electrons heavier are left out.", "In reality an actinide's 5f bands are much changed by spin–orbit coupling and by correlation, which are left out, so these figures are only a rough guide wherever those bands reach the Fermi level.", "These are the figures of the magnetic order that is given, and can change much with that order.", "The remaining notes are on the crystal's structure and ground state.", "A partly filled 5f shell has several states in r²SCAN, and a calculation can end in one that is up to 0.1 eV per atom above the lowest, with another gap and another ranking of the magnetic orders.", "The ground state's moments on uranium are the spins alone, without the orbital moments that spin–orbit coupling brings. The real moments on uranium, and their order, may be quite different, or they may vanish.", "r²SCAN puts the filled 5f levels of uranium too high and the empty ones too low, which can close a gap, and then makes its magnetic order unreliable.", "r²SCAN+rVV10 can give a metal moments that are too large, or that the real one lacks, and can choose the wrong order."], "caution": "Some of these results are doubtful; see the notes after them.", "values": {"plasma_frequency_eV": 1.94, "rms_fermi_velocity_1e5_m_per_s": 2.86, "resistivity_times_mean_free_path_1e-16_ohm_m2": 41.9, "lowest_plasma_frequency_eV": 0.22, "highest_plasma_frequency_eV": 3.23, "resistivity_times_mean_free_path_along_best_axis_1e-16_ohm_m2": 15.3, "resistivity_times_mean_free_path_along_worst_axis_1e-16_ohm_m2": null, "spin_polarisation_of_current_percent": 6}, "structure": {"cell": {"a": 4.078, "b": 17.655, "c": 12.731}, "sites": [["Ba", "4a", 0, 0.1195, 0], ["Ba", "4a", 0, 0.1194, 0.3581], ["Pd", "4a", 0, 0.4473, 0.2598], ["U", "4a", 0, 0.1906, 0.6768], ["S", "4a", 0, 0.0385, 0.674], ["S", "4a", 0, 0.3035, 0.0366], ["S", "4a", 0, 0.3037, 0.3166], ["S", "4a", 0, 0.3378, 0.6783], ["S", "4a", 0, 0.501, 0.4301]], "relaxed_in": "r²SCAN+rVV10", "starting_structure": "a calculated one from the Alexandria database"}, "ground_state": {"method": "r²SCAN+rVV10", "program": "dft", "energy_above_hull_meV_per_atom": 72, "magnetic_order": "ferromagnetic", "kind_of_order_is_decided_in_this_method": false}, "notes_on_the_results": {"notes": ["The plasma frequency is 3.23 eV along a, 0.89 along c and 0.22 along b, with a root mean square of 1.94.", "The resistivity times λ is 15.3 × 10⁻¹⁶ Ω m² along a, 169 along c and 3500 along b, with a harmonic mean of 41.9. A product of over 999 isn't given as a value, since it is only rough, and the k-mesh's noise can make it far too low.", "The mean plasma frequency is 1.41 eV for the majority spin and 1.33 eV for the minority spin, which add in squares. In these sums the two spins have 0.30 and 0.15 states per eV and atom, with root-mean-square velocities of 2.55 and 3.42 × 10⁵ m/s. With one relaxation time, the current's spin polarisation is 6%, in favour of the majority spin.", "Its free electrons move almost only along one direction. Such a metal often opens a gap by a Peierls distortion, which needs a larger cell or less symmetry than the relaxation allows.", "The remaining notes are on the crystal's structure and ground state.", "The magnetic order is undecided, since the lowest states are too close to rank with confidence."]}, "run_times": {"this_property": ["r²SCAN+rVV10 single point with band energies, 8 runs (18 atoms, 320 k-points, spin-polarised): from 2.1 min (bands at 48 k-points) to 5.4 min (bands at 320 k-points) on 16 vCPUs (Intel Xeon), summing to 32 min.", "BoltzTraP2, band interpolation and Boltzmann transport, 4 runs (18 atoms, 13 bands): from 3 s (48 irreducible k-points) to 4 s (605 irreducible k-points) on 4 vCPUs (AMD EPYC), summing to 13 s.", "Together these used 8.6 vCPU-hours."]}}